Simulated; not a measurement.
{"formula": "Ta6MnRu5", "space_group": "Immm", "property": "altermagnetism and spin splitting", "method": {"name": "r²SCAN", "program": "dft", "known_error": "Its classing of a given order agreed with a second analysis for all 137 antiferromagnets in our tests, so it is as sure as the calculated order and structure."}, "notes": ["The values leave out spin–orbit coupling.", "The remaining notes are on the crystal's structure and ground state.", "r²SCAN can give a metal moments that are too large, or that the real one lacks, and can choose the wrong order."], "values": {"is_altermagnet": false, "largest_spin_moment_within_a_sphere_μB": 1.95}, "structure": {"cell": {"a": 4.44, "b": 6.252, "c": 13.436}, "sites": [["Ta", "4g", 0, 0.2385, 0], ["Ta", "8l", 0, 0.2564, 0.3383], ["Mn", "2b", 0, 0.5, 0.5], ["Ru", "2c", 0.5, 0.5, 0], ["Ru", "4i", 0, 0, 0.1763], ["Ru", "4j", 0.5, 0, 0.3348]], "relaxed_in": "r²SCAN", "starting_structure": "a calculated one from the Alexandria database"}, "ground_state": {"method": "r²SCAN", "program": "dft", "energy_above_hull_meV_per_atom": 74, "magnetic_order": "antiferromagnetic"}, "notes_on_the_results": {"notes": ["In the calculated order, spins are parallel out to 7.67 Å, and opposed in all of the Mn–Mn pairs at 7.74 Å and in none at 8.88 Å. The real crystal's pattern can be another.", "It isn't an altermagnet, since a translation takes one spin's atoms to the other's, which makes the two spins' bands the same at every k-point. None of the orders that were searched is one."]}}